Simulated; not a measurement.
{"formula": "AlPS4", "space_group": "P2_1/c", "property": "refractive index and optical absorption", "method": {"name": "r²SCAN+rVV10 by independent particles, moved to HSE06's gap, without excitons, local fields, phonons or spin–orbit coupling", "program": "dft", "known_error": "In our tests on 54 crystals with direct gaps over 1.2 eV, it missed the refractive index measured below the gap by 3% on average, while Abbe numbers were about a quarter too high, and absorption near the edge was often only half the measured."}, "notes": ["Local fields would lower the index and the absorption most for light polarised perpendicular to its layers. In our tests on four layered semiconductors, that index less the one within the layers was 0.2 to 0.6 too high, so a large birefringence may be half the real one, and a small one many times too small or of the wrong sign.", "The onsets share the error of HSE06's gap. In our tests on 150 semiconductors to which it gave 1 to 4 eV, HSE06 missed the measured gap by 0.3 eV on average, and was up to about 1 eV too narrow in ionic ones.", "Coordinates of k are in the reciprocal axes of the conventional cell.", "The remaining notes are on the crystal's structure and ground state.", "The gap in r²SCAN+rVV10 is typically 20 to 30% too narrow, by our tests."], "structure": {"cell": {"a": 8.266, "b": 7.828, "c": 11.798, "beta": 133.36}, "sites": [["Al", "4e", 0.12, 0.032, 0.3854], ["P", "4e", 0.1389, 0.24, 0.6504], ["S", "4e", 0.2009, 0.7321, 0.9916], ["S", "4e", 0.2423, 0.2319, 0.0352], ["S", "4e", 0.2498, 0.0187, 0.7778], ["S", "4e", 0.2755, 0.0424, 0.2855]], "relaxed_in": "r²SCAN+rVV10", "starting_structure": "a guess, made by putting other elements into another crystal's structure, and relaxing or resizing it with learned potentials"}, "values": {"refractive_index_at_long_wavelengths": 2.18, "electronic_permittivity": 4.77, "refractive_index_at_589_nm": 2.26, "refractive_index_at_589_nm_by_polarisation": {"at 64° from c": 2.2, "along b": 2.27, "at 21° from a": 2.32}, "birefringence_at_long_wavelengths": 0.102, "birefringence_at_589_nm": 0.117, "abbe_number": 21, "onset_of_direct_absorption_at_1_per_μm_eV": 3.98, "onset_above_band_gap_eV": 0.55, "onset_of_direct_absorption_at_10_per_μm_eV": 4.5, "direct_absorption_at_589_nm_per_μm": 0, "efficiency_of_an_ideal_solar_cell_0.5_μm_thick_by_direct_absorption_percent": 0.1}, "ground_state": {"method": "r²SCAN+rVV10", "program": "dft", "energy_above_hull_meV_per_atom": 0, "magnetic_order": "none"}, "notes_on_the_results": {"notes": ["Every transition is moved up by 0.74 eV, which makes the least direct gap 3.45 eV, as in HSE06. That is also its band gap, to within 0.02 eV.", "The transition across r²SCAN+rVV10's least direct gap, at a point near k = (0.24, 0, 0.06), is forbidden or nearly so: its Kane energy 2|p|²/m is under 0.01 eV. The first transition at that point whose mean Kane energy is 1 eV or more lies 1.73 eV higher.", "Direct absorption that is under 1 per μm, but can still matter in a thick piece, begins at the least direct gap of 3.45 eV.", "Some polarisation reaches 1 per μm at 3.88 eV, and at 4.13 eV all of them do, a spread of 0.25 eV. The first polarisation lies along c and the last along b, 90° apart.", "Up to 10 eV, the mean ε₂, smoothed by 0.1 eV, has peaks of 6.8 at 6.8 eV and 9.0 at 8.9 eV."]}, "run_times": {"this_property": ["HSE06 single point with band energies (24 atoms, 3×3×3 k-mesh, bands at 9 k-points): 20 s on 32 vCPUs (AMD EPYC).", "r²SCAN+rVV10 single point with independent-particle optics (24 atoms, 36 k-points, 18-point k-mesh for the optics, 167 bands, k·p interpolation between the k-points): 27 s on 16 vCPUs (AMD EPYC).", "r²SCAN+rVV10 single point with independent-particle optics (24 atoms, 36 k-points, 1 k-point for the optics, 47 empty bands): 17 s on 16 vCPUs (AMD EPYC).", "Together these used 22 vCPU-minutes."]}}